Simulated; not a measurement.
{"formula": "Tl2CdMnF6", "space_group": "Fm-3m", "property": "effective masses", "method": {"name": "r²SCAN+U without spin–orbit coupling or phonons, as the bare bands' conductivity masses, averaged over each edge's carriers at 300 K", "program": "The DFT code and BoltzTraP2 26.3.1", "known_error": "We have no test on magnets, whose masses depend strongly on the functional and the U."}, "notes": ["The distance to the next band is the least at one k-point, among the states within 0.1 eV of the edge.", "The masses are averaged over magnetic domains.", "Spin–orbit coupling on its heavy atoms can change the masses markedly.", "The moments are held in their order, which a real crystal may have lost at 300 K. Another order, even of nearly the same energy, can halve or double a heavy mass.", "These masses can depend strongly on the U, and with the same U two codes differed by a quarter in one of our tests. Real carriers in such a crystal may hop as small polarons, which are left out.", "The remaining notes are on the crystal's structure and ground state.", "In our tests on five chlorides and bromides, the gap in r²SCAN with a U was up to 1.5 eV too narrow. We have tested no fluoride, whose gap may be several eV too narrow.", "With spin–orbit coupling a gap in r²SCAN+U is usually too narrow, so it needn't be nearer the real one than the gap without.", "r²SCAN+U can choose the wrong magnetic order, or give one to a crystal that really has none."], "structure": {"cell": {"a": 8.646}, "sites": [["Tl", "8c", 0.25, 0.25, 0.25], ["Cd", "4a", 0, 0, 0], ["Mn", "4b", 0.5, 0.5, 0.5], ["F", "24e", 0.2567, 0, 0]], "relaxed_in": "r²SCAN+U (U = 1.7 eV on Mn)", "starting_structure": "a calculated one from the Alexandria database"}, "values": {"electron_mass_mₑ": 0.57, "electron_density_of_states_mass_mₑ": 0.59, "effective_density_of_conduction_states_at_300_K_per_cm3": 1.1e+19, "distance_to_the_next_conduction_band_of_its_spin_eV": 0.19, "hole_mass_mₑ": 1.7, "hole_density_of_states_mass_mₑ": 3.1, "effective_density_of_valence_states_at_300_K_per_cm3": 1.4e+20, "distance_to_the_next_valence_band_of_its_spin_eV": 0.31}, "ground_state": {"method": "r²SCAN+U", "program": "dft", "energy_above_hull_meV_per_atom": 0, "magnetic_order": "antiferromagnetic"}, "notes_on_the_results": {"notes": ["The magnetic cell is twice as large as the crystal's primitive cell. That folds the bands, so the next band can be the same one, brought from another wavevector."]}, "run_times": {"this_property": ["r²SCAN+U single point with band energies, 7 runs (20 atoms, 108 k-points, spin-polarised): from 7 s (bands at 24 k-points) to 64 s (bands at 320 k-points) on 16 vCPUs, summing to 3.9 min.", "BoltzTraP2, band interpolation and Boltzmann transport (20 atoms, 8 bands, 300 irreducible k-points): 8 s on 4 vCPUs (AMD EPYC).", "Together these used 62 vCPU-minutes."]}}